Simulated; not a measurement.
{"property": "core-level binding energies and their shifts (XPS)", "surface": "bare monoclinic ZrO₂(001)", "species": "Hacac (acetylacetone (enol)), after a reaction on the surface. It is split into C5H7O2 (bonded to the surface's Zr) and H (bonded to the surface's O). Within the adsorbate 1 O–H bond opened. Within the slab 1 Zr–O bond opened and 1 Zr–O bond formed.", "structure_from": "r²SCAN+rVV10 in our DFT code relaxed it, after a search with a learned potential. That search was for the whole adsorbate and met this product on the way, so other products may lie lower, and the barrier to it wasn't calculated. In that functional it lies at -3.92 eV from the clean slab and the free adsorbate.", "series": ["Core levels of the products of the adsorption of Hacac on monoclinic ZrO₂(001), changing how the surface is ended"], "slab": "The slab was cut from the bulk crystal, with 4 trilayers, of which the lowest is held. Its back is bare and relaxed. Here its cell has 66 O, 32 Zr, 5 C and 8 H in all, on 1.07 nm², which makes 0.93 of the added species per nm². The clean face is metastable, as a rearranged form of a slab of 96 atoms lies about 0.3 eV lower in r²SCAN+rVV10.", "definition": "A binding energy is the energy that takes one electron out of that atom's core shell, with the other electrons relaxed and the nuclei held, as in the main line of an X-ray photoelectron spectrum (XPS). It counts from the clean face's vacuum level, with the substrate's own lines held where they are on the clean face, as spectra are aligned in practice. A measured spectrum counts from the sample's Fermi level, and so lies several eV lower, so it's the distances between the lines here, the substrate's included, that compare with one. A shift is this line less the other, so that a positive one is a higher binding energy. Its initial-state part is the change in the depth of the shell's Kohn–Sham level without a hole, and its final-state part is the rest, which is negative where the hole is better screened. Satellites, multiplets and vibrations are left out.", "method": "Plane-wave PAW DFT in VASP 6.6.1, in r²SCAN, HSE06 and PBEsol, all on that one structure, with a cutoff of 450 eV, real-space projectors, Gaussian smearing of 0.05 eV, the Γ point, and the Coulomb kernel cut off across the vacuum. The PAW files are O, Zr_sv, C and H. Each energy is the difference of two self-consistent total energies, with and without the hole (ΔSCF). The hole is spherical and has no spin, and the rest of the core is frozen. The runs have no spin. The electron leaves the slab. Our own classical correction turns the thin slab, with a hole in every cell, into a thick solid with one hole. It treats the hole as a charge in a layered dielectric (after Komsa and Pasquarello, Phys. Rev. Lett. 110, 095505, 2013), whose permittivity is the slab's own answer to a field in r²SCAN. With a hole the bands' fillings are held, with few or no empty bands, so VASP's warnings of too few bands and of their order are expected. The energy is minimised until a step gains under 3 meV, or for at most 16 steps (twice, if those still gain over 30), in PBEsol from the ground state's orbitals, and then in each other functional from the last one's. That aims at the state which grows out of the ground state, though where the hole pulls an empty level down, electrons can drift into it. Charges are Bader's, from critic2, and count the hole's own. They're only a rough guide to a shift, since a hole makes its atom's basin swell, and the border between two atoms of one element moves easily. So a species' gain of Bader electrons overstates what the hole draws from the slab, most of all where its atom is bonded to the surface. A bond here is a distance within about 0.4 Å of the sum of two covalent radii.", "scale": "The calculation gives only differences, so each functional is made to match one measured line of each element, which no shift depends on: O 1s at 539.9 eV in H2O gas (as given by Ozaki et al., 2016); C 1s at 290.84 eV in CH4 gas (as given by Wang and Chong, 2025); Zr 3d5/2 at 178.8 eV from the Fermi level in zirconium (as given by the X-Ray Data Booklet), with HSE06 made to match r²SCAN on ZrCl4 gas instead. ", "known_errors": "Our lab check was on OH, water and small molecules on oxides, half of them on TiO₂. r²SCAN missed 14 measured shifts between two lines of one element in one sample by 0.30 eV on average, or 11% of their mean size (HSE06 by 0.31 eV and PBEsol by 0.29 eV), and by 1.1 at most, and had the right sign in 14 of the 14 of 0.2 eV or more. It missed 4 distances between lines of unlike elements by 0.34 eV on average, or 0.16% (HSE06 by 0.26 eV and PBEsol by 0.53 eV), and by 0.5 at most. That met our own marks. It had no case like this one, with such a species on this sort of substrate, so these values' errors may be larger. A transition metal's own line in a compound is less sure: r²SCAN missed 6 measured shifts of Ti, Cr, Fe and Co between gases by 0.45 eV on average, or 18% (HSE06 by 0.30 eV). The scale of Zr is set in a metallic crystal, and carries over to other materials less well. On such scales r²SCAN's binding energies of gases were off from measurements by -0.1 to +0.1 eV for Sn, -1.2 to -0.3 eV for Ti, -1.1 to -0.3 eV for Cr, +0.3 to +0.4 eV for Fe and +0.2 to +0.9 eV for Co (at most 0.3%), and no other element was tested. A distance between such a line and another element's has that error too, and shifts between like compounds should be surer. On the molecules by which we chose the PAW files, r²SCAN's shifts differed on average from those of all-electron PySCF, whose whole core relaxes, by 0.03 eV for O (2%; 8 molecules; 0.05 eV in the final-state part alone), 0.05 eV for C (1%; 10 molecules; 0.03 eV in the final-state part alone) and 0.05 eV for Zr (2%; 4 molecules; 0.05 eV in the final-state part alone). In tests on a few insulators and semiconductors, a line moved by 0.03 eV on average and 0.16 at most with the holes twice as far apart, at the same coverage (21 holes, in PBEsol); by 0.03 eV on average and 0.10 at most with a thicker slab (9 holes, in PBEsol); by 0.01 eV on average and 0.08 at most with a finer k-mesh (15 holes, in PBEsol); by 0.03 eV on average and 0.13 at most with a cutoff of 600 eV and exact projectors (9 holes, in r²SCAN). Between our thin slabs of one compound, the distance of the substrate's own lines from each other varies by up to about 0.4 eV (0.7 in SrTiO₃). No shift of a surface species from a free molecule was checked against measurements, and such a one also has the error of the face's vacuum level. The lines are for this coverage, and include the field of the species in the other cells. In three PBEsol tests outside metals, a quarter of the coverage moved a line by 0.14 to 0.37 eV, or 14 to 27% of the species' change to the vacuum level. A line also depends on its structure: bonds 0.02 Å shorter moved one molecule's Hf 4f by 0.22 eV.", "substrate": {"about": "Its own lines are of a hole on one atom near the clean slab's middle, which is only 5 Å under its outermost atoms, moved by their initial-state shifts to the mean of that element's atoms there.", "binding_energy_eV": {"Zr 3d5/2": {"r²SCAN": 187.24, "HSE06": 187.28, "PBEsol": 186.89}, "O 1s": {"r²SCAN": 535.68, "HSE06": 535.68, "PBEsol": 535.82}}, "standard_deviation_of_those_atoms'_levels_in_r²SCAN_eV": {"Zr": 0.01, "O": 0.16}, "electronic_permittivity_in_the_slab's_middle_in_r²SCAN": 4.5, "change_of_the_vacuum_level_from_the_clean_face's_in_r²SCAN_eV": -1.19}, "lines": [{"line": "O 1s", "atom": "O1", "which_is": "O in C5H7O2, bonded to C, and to 2 Zr of the surface", "atoms_like_it_with_itself": 1, "bond_lengths_ang": {"C": [1.29], "surface Zr": [2.23, 2.36]}, "height_over_the_clean_face's_outermost_heavy_atom_ang": 0.6, "binding_energy_eV": {"r²SCAN": 537.94, "HSE06": 537.94, "PBEsol": 538.01}, "shifts": [{"from": "the substrate's own line", "eV": {"r²SCAN": 2.26, "HSE06": 2.26, "PBEsol": 2.19}, "initial-state_part_in_r²SCAN_eV": 1.5, "final-state_part_in_r²SCAN_eV": 0.76}, {"from": "free Hacac's O bonded to C", "eV": {"r²SCAN": 0.73, "HSE06": 0.75, "PBEsol": 0.68}, "initial-state_part_in_r²SCAN_eV": 2.19, "final-state_part_in_r²SCAN_eV": -1.46}], "in_r²SCAN": {"bader_charge_without_and_with_the_hole_e": [-1.26, -0.77], "species'_gain_of_bader_electrons_with_the_hole": 0.19, "correction_for_the_hole's_images_already_included_eV": 3.24}}, {"line": "C 1s", "atom": "C2", "which_is": "C in C5H7O2, bonded to O and 2 C", "atoms_like_it_with_itself": 2, "bond_lengths_ang": {"O": [1.29], "C": [1.39, 1.49]}, "height_over_the_clean_face's_outermost_heavy_atom_ang": 2.1, "doubt": "Its energy was slow to settle, probably as electrons drifted into a level that the hole pulls down. So every functional's value may include some or all of that transfer, and a measured line may be split, or lie higher. ", "binding_energy_eV": {"r²SCAN": 292.94, "HSE06": 293.2, "PBEsol": 292.85}, "shifts": [{"from": "free Hacac's C bonded to O and 2 C (the mean of 2 such atoms, at 292.87 eV in r²SCAN)", "eV": {"r²SCAN": 0.07, "HSE06": 0.16, "PBEsol": 0.0}, "initial-state_part_in_r²SCAN_eV": 1.56, "final-state_part_in_r²SCAN_eV": -1.49}], "in_r²SCAN": {"bader_charge_without_and_with_the_hole_e": [0.77, -0.41], "species'_gain_of_bader_electrons_with_the_hole": 0.24, "range_of_the_like_atoms'_initial-state_shifts_from_this_one_eV": [0.0, 0.06], "correction_for_the_hole's_images_already_included_eV": 3.36}}, {"line": "O 1s", "atom": "O3", "which_is": "O in C5H7O2, bonded to C, and to Zr of the surface", "atoms_like_it_with_itself": 1, "bond_lengths_ang": {"C": [1.29], "surface Zr": [2.17]}, "hydrogen_bonds": ["accepted from O, 1.79 Å from the H"], "height_over_the_clean_face's_outermost_heavy_atom_ang": 0.9, "binding_energy_eV": {"r²SCAN": 537.76, "HSE06": 537.76, "PBEsol": 537.82}, "shifts": [{"from": "the substrate's own line", "eV": {"r²SCAN": 2.08, "HSE06": 2.07, "PBEsol": 2.0}, "initial-state_part_in_r²SCAN_eV": 1.23, "final-state_part_in_r²SCAN_eV": 0.85}, {"from": "free Hacac's O bonded to C", "eV": {"r²SCAN": 0.55, "HSE06": 0.57, "PBEsol": 0.49}, "initial-state_part_in_r²SCAN_eV": 1.91, "final-state_part_in_r²SCAN_eV": -1.36}], "in_r²SCAN": {"bader_charge_without_and_with_the_hole_e": [-1.26, -0.76], "species'_gain_of_bader_electrons_with_the_hole": 0.2, "correction_for_the_hole's_images_already_included_eV": 3.27}}, {"line": "C 1s", "atom": "C4", "which_is": "C in C5H7O2, bonded to 3 H and C", "atoms_like_it_with_itself": 2, "bond_lengths_ang": {"H": [1.09, 1.09, 1.09], "C": [1.49]}, "height_over_the_clean_face's_outermost_heavy_atom_ang": 2.5, "binding_energy_eV": {"r²SCAN": 290.8, "HSE06": 290.86, "PBEsol": 290.75}, "shifts": [{"from": "free Hacac's C bonded to 3 H and C (the mean of 2 such atoms, at 291.05 eV in r²SCAN, which lie from 290.88 to 291.21)", "eV": {"r²SCAN": -0.25, "HSE06": -0.23, "PBEsol": -0.29}, "initial-state_part_in_r²SCAN_eV": 0.94, "final-state_part_in_r²SCAN_eV": -1.19}], "in_r²SCAN": {"bader_charge_without_and_with_the_hole_e": [-0.07, -1.18], "species'_gain_of_bader_electrons_with_the_hole": 0.13, "range_of_the_like_atoms'_initial-state_shifts_from_this_one_eV": [0.0, 0.17], "correction_for_the_hole's_images_already_included_eV": 3.45}}, {"line": "C 1s", "atom": "C5", "which_is": "C in C5H7O2, bonded to H and 2 C", "atoms_like_it_with_itself": 1, "bond_lengths_ang": {"H": [1.08], "C": [1.39, 1.4]}, "height_over_the_clean_face's_outermost_heavy_atom_ang": 2.6, "binding_energy_eV": {"r²SCAN": 290.31, "HSE06": 290.36, "PBEsol": 290.36}, "shifts": [{"from": "free Hacac's C bonded to H and 2 C", "eV": {"r²SCAN": 0.17, "HSE06": 0.2, "PBEsol": 0.12}, "initial-state_part_in_r²SCAN_eV": 1.4, "final-state_part_in_r²SCAN_eV": -1.23}], "in_r²SCAN": {"bader_charge_without_and_with_the_hole_e": [0.0, -1.26], "species'_gain_of_bader_electrons_with_the_hole": 0.16, "correction_for_the_hole's_images_already_included_eV": 3.43}}, {"line": "Zr 3d5/2", "atom": "Zr6", "which_is": "surface Zr bonded to 4 O, and to 2 O of the species", "atoms_like_it_with_itself": 1, "bond_lengths_ang": {"O": [1.93, 2.01, 2.11, 2.21], "species O": [2.17, 2.23]}, "height_over_the_clean_face's_outermost_heavy_atom_ang": -0.8, "binding_energy_eV": {"r²SCAN": 187.2, "HSE06": 187.25, "PBEsol": 186.88}, "shifts": [{"from": "the substrate's own line", "eV": {"r²SCAN": -0.03, "HSE06": -0.03, "PBEsol": -0.02}, "initial-state_part_in_r²SCAN_eV": -0.22, "final-state_part_in_r²SCAN_eV": 0.19}], "in_r²SCAN": {"bader_charge_without_and_with_the_hole_e": [2.61, 2.66], "correction_for_the_hole's_images_already_included_eV": 2.99}}, {"line": "O 1s", "atom": "O7", "which_is": "surface O bonded to H and 2 Zr", "atoms_like_it_with_itself": 1, "bond_lengths_ang": {"H": [0.98], "Zr": [2.09, 2.24]}, "hydrogen_bonds": ["donated to O, 1.79 Å from the H"], "height_over_the_clean_face's_outermost_heavy_atom_ang": 0.1, "binding_energy_eV": {"r²SCAN": 537.03, "HSE06": 537.04, "PBEsol": 537.03}, "shifts": [{"from": "the substrate's own line", "eV": {"r²SCAN": 1.35, "HSE06": 1.36, "PBEsol": 1.21}, "initial-state_part_in_r²SCAN_eV": 0.39, "final-state_part_in_r²SCAN_eV": 0.96}], "in_r²SCAN": {"bader_charge_without_and_with_the_hole_e": [-1.4, -0.85], "correction_for_the_hole's_images_already_included_eV": 3.03}}, {"line": "Zr 3d5/2", "atom": "Zr8", "which_is": "surface Zr bonded to 6 O, and to O of the species", "atoms_like_it_with_itself": 1, "bond_lengths_ang": {"O": [2.02, 2.06, 2.12, 2.15, 2.21, 2.62], "species O": [2.36]}, "height_over_the_clean_face's_outermost_heavy_atom_ang": -1.1, "binding_energy_eV": {"r²SCAN": 187.18, "HSE06": 187.22, "PBEsol": 186.85}, "shifts": [{"from": "the substrate's own line", "eV": {"r²SCAN": -0.05, "HSE06": -0.06, "PBEsol": -0.04}, "initial-state_part_in_r²SCAN_eV": -0.14, "final-state_part_in_r²SCAN_eV": 0.09}], "in_r²SCAN": {"bader_charge_without_and_with_the_hole_e": [2.63, 2.68], "correction_for_the_hole's_images_already_included_eV": 2.93}}, {"line": "Zr 3d5/2", "atom": "Zr9", "which_is": "surface Zr bonded to 6 O", "atoms_like_it_with_itself": 1, "bond_lengths_ang": {"O": [2.05, 2.06, 2.06, 2.14, 2.24, 2.25]}, "height_over_the_clean_face's_outermost_heavy_atom_ang": -0.9, "binding_energy_eV": {"r²SCAN": 187.17, "HSE06": 187.22, "PBEsol": 186.84}, "shifts": [{"from": "the substrate's own line", "eV": {"r²SCAN": -0.07, "HSE06": -0.07, "PBEsol": -0.05}, "initial-state_part_in_r²SCAN_eV": -0.2, "final-state_part_in_r²SCAN_eV": 0.13}], "in_r²SCAN": {"bader_charge_without_and_with_the_hole_e": [2.64, 2.69], "correction_for_the_hole's_images_already_included_eV": 2.93}}], "agreement_of_the_functionals": {"shifts_whose_sign_they_agree_on": 7, "shifts_whose_sign_they_disagree_on": 0, "other_shifts_within_0.1_eV_of_zero_in_one_or_more": 4, "their_mean_span": "0.07 eV, or 10% of the shifts' mean size"}, "clean_face's_top_atoms'_binding_energies_in_r²SCAN_eV": ["O bonded to 2 Zr, 0.2 Å deep: 534.88", "Zr bonded to 5 O, 0.9 Å deep: 187.20", "Zr bonded to 6 O, 1.1 Å deep: 187.10", "O bonded to 3 Zr, 1.7 Å deep: 535.98", "O bonded to 4 Zr, 2.0 Å deep: 535.97", "O bonded to 4 Zr, 2.6 Å deep: 535.77"], "structure": {"about": "In Å, with z along the outward normal. The atoms with lines are numbered, and the rest of the species and the slab's nearest atoms follow.", "cell_ang": [[10.255, 0.0, 0.0], [0.0, 10.464, 0.0], [0.0, 0.0, 25.0]], "atoms": ["O1 0.00 0.00 0.00", "C2 2.00 1.32 1.55", "O3 2.22 1.46 0.29", "C4 -1.08 -0.89 1.90", "C5 0.90 0.65 2.07", "Zr6 0.81 1.58 -1.35", "O7 -5.80 0.08 -0.51", "Zr8 -1.24 -1.20 -1.62", "Zr9 -4.18 1.32 -1.44", "C 3.05 1.90 2.45", "C -0.03 -0.04 1.29", "H 3.10 2.98 2.27", "H 4.03 1.50 2.16", "H 2.85 1.71 3.50", "H 0.80 0.58 3.14", "H -0.91 -1.92 1.57", "H -1.07 -0.84 2.99", "H -2.05 -0.59 1.51", "H -6.49 0.67 -0.13", "O -0.34 2.85 -0.47", "O 2.28 2.67 -2.18", "O -2.62 0.08 -0.89", "O -5.27 2.81 -0.55", "O -2.86 2.71 -2.21", "O -2.64 -2.55 -2.29", "Zr -6.00 -1.56 -1.78", "O 0.30 -0.06 -2.59", "O -0.20 -2.72 -0.57", "O -4.67 -0.24 -2.81", "O -1.99 -0.46 -3.56", "O -0.13 2.49 -3.13", "O -5.22 2.34 -3.15", "O 0.11 -2.80 -3.19", "O -5.06 -2.89 -0.61", "O -7.16 -0.39 -3.38", "Zr -1.41 4.01 -1.70", "Zr 1.46 3.52 -4.04", "Zr -3.71 3.51 -4.03", "Zr -3.56 -1.64 -4.13", "Zr -5.95 0.86 -4.40", "Zr -0.82 0.93 -4.39", "Zr -6.50 3.97 -1.62"]}, "run_times": ["the ground state of a slab in VASP, in PBEsol and then r²SCAN and then HSE06, with its answer to a field (111 atoms): 1,781 s on 16 vCPUs (AMD EPYC).", "a core hole of a slab in VASP, in PBEsol and then r²SCAN and then HSE06, 9 runs (111 atoms): 940 to 1,611 s each on 16 vCPUs (AMD EPYC, Intel Xeon)."]}